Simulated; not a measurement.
{"material": "amorphous Zn₆₅Ga₂₃Al₁₂ oxide", "family": "amorphous oxide semiconductors", "design": {"base": "Zn", "second": "Al", "second_percent": 12, "third": "Ga", "third_percent": 23, "fourth": null, "fourth_percent": 0}, "nominal_atomic_percent": {"Al": 5.52, "Ga": 10.57, "O": 54.02, "Zn": 29.89}, "method": "One cell of this glass, which learned potentials quenched from the melt and DFT then relaxed. One cell's values scatter about the glass's. Springs kept the hot anions from pairing. So fast a quench leaves more disorder than a real glass has, and the composition may really crystallise or unmix. VASP then calculated the cells in r²SCAN+rVV10 at one k-point, without spin. A cell counts as relaxed if no force is over 0.15 eV/Å. A learned potential proposes how the ions follow a strain or a field, and directions in which it slides are pinned. That can leave one cell's modulus a fifth too high. The moduli are Voigt's averages, an upper bound. Neighbours are counted within 1.32 times the cation's usual distance to its three nearest anions, and their means are over the cations. The mean bond length averages each kind of bond's median. The formation energy is from the elements' crystals and molecules, whose runs had their own cutoff and k-meshes, with no correction. The electrons' responses are plain r²SCAN's. ε∞ is from our DFT code, by perturbation theory on a 3×3×3 mesh, with the cells as VASP had relaxed them. The ions' part of κ is VASP's, with Born charges from a finite field at one k-point. The spectrum is VASP's, of independent electrons on a 3×3×3 mesh, with the empty bands raised by HSE06's shift. Tauc's line is fitted where α is 30,000 to 200,000 per cm, and no gap is given where it ends well below the cells' lowest transitions. The index is at 633 nm, from our DFT code's ε∞, with that spectrum's dispersion.", "check_against_measurements": {"summary": "Against measurements on dense films and bulk glasses of oxides and oxynitrides, this method's mean error, and its root-mean-square error in a change, were: density 1% low and 5% (45 cases); Young's modulus 18% low and 21% (29 cases); index 1% high and 3% (34 cases); dielectric constant κ 3% low and 37% (76 cases); Tauc gap 13% low and 23% (31 cases, and 1 with no value). Over amorphous materials of all sorts, they were 1% high and 2% for 50 bond lengths, and 1% high and 13% for 53 coordination numbers. No formation energy or thermal conductivity was compared. Those cases had ε∞ from VASP's finite field at one k-point, so the index and κ with our DFT code's ε∞ haven't been compared with measurements.", "properties": {"density": {"bar": "met", "least_change_taken_as_resolved": "12%"}, "Young's modulus": {"bar": "missed, with an error in a change of 21% (23% among films), against a bar of 11% and 64% for predicting no change", "least_change_taken_as_resolved": "26%"}, "refractive index": {"bar": "missed, with an error in a change of 4.1% among films, against a bar of 3.5% and 19% for predicting no change", "least_change_taken_as_resolved": "7%"}, "dielectric constant κ": {"bar": "missed, with an error in a change of 37% (45% among films), against a bar of 15% and 90% for predicting no change", "least_change_taken_as_resolved": "57%"}, "mean bond length": {"bar": "missed, with an error in a change of 2.7% among films, against a bar of 2% and 22% for predicting no change", "least_change_taken_as_resolved": "4%"}, "mean coordination number": {"bar": "missed, with an error in a change of 13% (15% among films), against a bar of 10% and 69% for predicting no change", "least_change_taken_as_resolved": "17%"}}}, "atoms_in_the_cell": {"Al": 5, "Ga": 11, "O": 54, "Zn": 30}, "density_g_per_cm3": 5.056, "youngs_modulus_gpa": 81.662, "mean_coordination": 4.239, "mean_bond_length_angstrom": 1.943, "formation_energy_ev_per_atom": -1.876, "static_dielectric_constant": 11.134, "refractive_index": 1.961, "bulk_modulus_gpa": 103.128, "shear_modulus_gpa": 29.847, "electronic_dielectric_constant": 3.694, "hse06_gap_between_levels_at_gamma_ev": 2.66, "failures": [], "structure_from_the_learned_potential": {"cubic_cell_side_angstrom": 10.706, "positions_angstrom": {"Al": [[2.755, 9.631, 6.333], [10.345, 0.414, 7.231], [2.269, 0.004, 1.28], [4.321, 4.587, 8.654], [7.337, 1.186, 7.458]], "Ga": [[0.085, 7.977, 7.729], [5.994, 9.91, 9.445], [1.909, 1.909, 5.966], [5.498, 3.371, 2.23], [3.787, 5.971, 3.519], [1.192, 6.08, 9.437], [8.375, 3.531, 2.097], [7.856, 9.309, 3.644], [6.262, 2.398, 10.153], [2.997, 2.831, 10.687], [7.714, 7.477, 8.315]], "O": [[6.249, 6.649, 1.229], [0.542, 9.742, 7.96], [0.166, 1.652, 8.492], [10.522, 7.409, 9.513], [5.666, 3.511, 8.767], [6.962, 3.602, 0.776], [3.761, 10.403, 2.225], [3.588, 7.382, 2.309], [7.365, 8.675, 9.648], [5.973, 0.071, 7.828], [9.489, 2.39, 1.022], [8.688, 0.183, 7.232], [2.333, 5.744, 4.612], [5.227, 6.844, 4.323], [4.697, 2.702, 0.603], [2.018, 3.606, 1.25], [3.189, 8.595, 7.695], [10.258, 6.044, 4.714], [4.086, 4.297, 2.932], [6.274, 0.601, 10.615], [4.616, 8.807, 10.033], [2.993, 2.081, 4.543], [4.874, 5.945, 9.642], [9.081, 7.721, 7.104], [7.881, 5.764, 9.145], [6.189, 7.744, 7.207], [2.446, 6.86, 10.482], [1.386, 9.005, 5.381], [9.492, 10.578, 0.008], [9.138, 7.62, 1.047], [1.378, 3.639, 6.52], [6.885, 4.407, 3.192], [0.483, 3.225, 3.471], [7.806, 2.272, 8.877], [1.621, 9.324, 0.374], [1.052, 0.438, 2.467], [4.245, 5.428, 7.109], [9.436, 5.036, 1.696], [8.471, 2.492, 3.71], [5.666, 1.663, 3.065], [2.632, 0.588, 7.056], [0.266, 1.056, 5.695], [4.138, 9.719, 5.135], [6.474, 9.297, 2.328], [0.125, 4.634, 9.822], [2.808, 3.784, 9.09], [1.227, 6.452, 7.581], [2.493, 1.044, 10.532], [6.919, 10.18, 4.924], [0.613, 7.897, 2.884], [6.984, 2.326, 6.168], [9.365, 10.345, 3.388], [7.436, 5.198, 6.264], [8.101, 7.478, 3.89]], "Zn": [[1.125, 7.25, 4.675], [4.085, 0.681, 3.984], [0.84, 3.471, 8.423], [7.375, 4.096, 7.931], [0.471, 4.435, 4.87], [10.24, 8.902, 0.009], [2.404, 3.177, 3.083], [2.671, 8.761, 9.564], [2.448, 5.377, 6.512], [7.347, 8.267, 0.857], [5.812, 9.518, 6.315], [9.338, 1.541, 9.85], [0.547, 9.732, 3.743], [7.038, 1.3, 4.454], [9.904, 0.561, 1.7], [6.705, 6.352, 3.065], [7.481, 3.775, 4.958], [9.315, 5.991, 10.566], [1.784, 0.498, 8.844], [6.554, 5.342, 10.554], [9.694, 6.748, 2.751], [5.578, 0.258, 1.636], [4.651, 8.748, 3.345], [4.598, 7.426, 8.338], [0.182, 3.768, 1.171], [8.68, 6.609, 5.595], [4.459, 7.14, 0.512], [10.185, 1.676, 4.065], [5.721, 6.164, 6.052], [1.804, 7.645, 1.469]]}}, "structure_relaxed_by_dft": {"cubic_cell_side_angstrom": 10.697, "positions_angstrom": {"Al": [[2.739, 9.62, 6.346], [10.328, 0.416, 7.216], [2.25, 0.022, 1.297], [4.316, 4.583, 8.633], [7.321, 1.19, 7.444]], "Ga": [[0.11, 7.979, 7.706], [5.992, 9.901, 9.436], [1.923, 1.907, 5.967], [5.516, 3.364, 2.225], [3.787, 5.975, 3.512], [1.19, 6.065, 9.43], [8.383, 3.527, 2.098], [7.834, 9.289, 3.632], [6.257, 2.396, 10.133], [2.987, 2.861, 10.682], [7.722, 7.468, 8.301]], "O": [[6.243, 6.633, 1.223], [0.535, 9.754, 7.975], [0.146, 1.655, 8.472], [10.518, 7.404, 9.496], [5.656, 3.502, 8.742], [6.976, 3.592, 0.764], [3.744, 10.414, 2.234], [3.58, 7.389, 2.306], [7.37, 8.669, 9.632], [5.958, 0.08, 7.818], [9.502, 2.376, 1.024], [8.667, 0.183, 7.187], [2.324, 5.721, 4.596], [5.227, 6.853, 4.321], [4.695, 2.706, 0.598], [2.05, 3.696, 1.259], [3.175, 8.585, 7.706], [10.246, 6.026, 4.711], [4.118, 4.301, 2.941], [6.276, 0.6, 10.607], [4.614, 8.793, 10.033], [3.024, 2.1, 4.553], [4.865, 5.929, 9.633], [9.089, 7.728, 7.085], [7.881, 5.751, 9.131], [6.186, 7.733, 7.201], [2.44, 6.859, 10.483], [1.35, 8.978, 5.424], [9.444, 10.556, 10.69], [9.131, 7.618, 1.048], [1.361, 3.637, 6.509], [6.9, 4.403, 3.192], [0.504, 3.218, 3.442], [7.805, 2.273, 8.853], [1.606, 9.337, 0.377], [1.03, 0.44, 2.49], [4.246, 5.436, 7.096], [9.443, 5.035, 1.698], [8.492, 2.483, 3.715], [5.681, 1.658, 3.063], [2.635, 0.584, 7.068], [0.28, 1.042, 5.681], [4.107, 9.701, 5.136], [6.452, 9.28, 2.313], [0.116, 4.619, 9.823], [2.795, 3.795, 9.066], [1.236, 6.439, 7.568], [2.442, 1.08, 10.549], [6.871, 10.155, 4.903], [0.613, 7.893, 2.896], [6.964, 2.323, 6.151], [9.343, 10.333, 3.392], [7.443, 5.187, 6.261], [8.095, 7.462, 3.886]], "Zn": [[1.121, 7.232, 4.682], [4.106, 0.686, 4.001], [0.811, 3.473, 8.406], [7.378, 4.094, 7.925], [0.464, 4.416, 4.855], [10.232, 8.895, 10.695], [2.431, 3.207, 3.094], [2.673, 8.753, 9.577], [2.449, 5.357, 6.496], [7.337, 8.262, 0.846], [5.786, 9.504, 6.313], [9.333, 1.551, 9.849], [0.533, 9.716, 3.769], [7.071, 1.281, 4.445], [9.876, 0.529, 1.688], [6.703, 6.343, 3.056], [7.484, 3.765, 4.953], [9.312, 5.978, 10.565], [1.769, 0.501, 8.855], [6.548, 5.332, 10.54], [9.69, 6.741, 2.75], [5.559, 0.26, 1.631], [4.651, 8.748, 3.345], [4.587, 7.409, 8.325], [0.204, 3.751, 1.212], [8.674, 6.608, 5.592], [4.447, 7.117, 0.516], [10.217, 1.654, 4.028], [5.728, 6.154, 6.04], [1.798, 7.652, 1.473]]}}, "run_times": ["r²SCAN response to a field in our DFT code, 4 runs (98 to 100 atoms): 27 to 31 s each on one H100."]}